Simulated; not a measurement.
{"formula": "Y4CrOS6", "space_group": "Pmn2_1", "property": "magnetic ground state among collinear orders", "method": {"name": "r²SCAN", "program": "dft", "known_error": "On insulators without a U in our tests, it told rightly whether a magnet has a net moment or is an antiferromagnet in 124 of 135, missed measured ordered moments by 0.4 μB on average, and gave an order to 9 of 22 that really have none. Its competing phases and elements may have used one too. Put on one zero, their energies agreed within 0.13 meV per atom in nine of ten, but about one magnetic run in fifty ended in another state."}, "notes": ["The moments are spins alone, and a site's is that within a sphere whose radius is about 0.4 of its atom's shortest bond.", "A label such as Cr2 counts that element's sites, in the structure's order.", "r²SCAN puts the magnetic metals Cr, Fe and Co too low in energy beside many of their compounds, so this crystal's energy above the hull may be too high."], "caution": "Some of these results are doubtful; see the notes after them.", "values": {"magnetic_order": "ferrimagnetic", "kind_of_order_is_decided_in_this_method": true, "net_moment_μB_per_formula_unit": 0.0, "site_moments_μB": {"Cr2": 3.28, "Cr1": -3.24, "S2": 0.03, "S1": 0.05}, "list_of_orders_from_another_structure_or_filling": [{"order": "spins opposed in half of the Cr–Cr pairs at 3.26 Å and 2/3 at 9.08 Å", "energy_meV_per_magnetic_atom": -19.5}, {"order": "spins opposed in half of the Cr–Cr pairs at 3.26 Å and none at 9.08 Å", "energy_meV_per_magnetic_atom": -7.8}, {"order": "parallel spins", "energy_meV_per_magnetic_atom": 0}, {"order": "spins opposed in none of the Cr–Cr pairs at 3.26 Å and 2/3 at 9.08 Å", "energy_meV_per_magnetic_atom": 2.9}, {"order": "the ground state's order (spins opposed in all of the Cr–Cr pairs at 3.26 Å and 2/3 at 9.08 Å)", "energy_meV_per_magnetic_atom": 5.6}]}, "structure": {"cell": {"a": 9.067, "b": 15.716, "c": 6.538}, "sites": [["Y", "2a", 0, 0.0496, 0], ["Y", "2a", 0, 0.45, 0.4601], ["Y", "2a", 0, 0.5836, 0.9908], ["Y", "2a", 0, 0.8996, 0.5306], ["Y", "4b", 0.1999, 0.6506, 0.4628], ["Y", "4b", 0.2072, 0.8545, 0.9946], ["Cr", "2a", 0, 0.252, 0.8199], ["Cr", "2a", 0, 0.2531, 0.3192], ["O", "2a", 0, 0.5823, 0.3333], ["O", "2a", 0, 0.9162, 0.8688], ["S", "2a", 0, 0.1256, 0.6175], ["S", "2a", 0, 0.3772, 0.0533], ["S", "2a", 0, 0.7171, 0.7374], ["S", "2a", 0, 0.7779, 0.2473], ["S", "4b", 0.1858, 0.1873, 0.0983], ["S", "4b", 0.187, 0.3113, 0.5658], ["S", "4b", 0.1942, 0.9818, 0.2902], ["S", "4b", 0.2008, 0.5176, 0.7358]], "relaxed_in": "r²SCAN", "starting_structure": "a guess, made by putting other elements into another crystal's structure, and relaxing or resizing it with learned potentials"}, "ground_state": {"method": "r²SCAN", "program": "dft", "energy_above_hull_meV_per_atom": 60}, "notes_on_the_results": {"notes": ["By their coarse meshes of k-points, the list's energies can be several meV off.", "The runs in the list of orders had another structure, spin state or filling of the orbitals than the ground state, so their energies don't measure the coupling of its spins.", "The crystal's relaxation began in space group P6_3mc with 24 atoms in the primitive cell, and didn't keep that symmetry.", "Its opposed Cr moments are equal, as in an antiferromagnet, and it counts as ferrimagnetic only because no symmetry relates their sites. Spins are opposed in all of the Cr1–Cr2 pairs at 3.27 Å.", "This is the lowest state found from ten collinear starts. The list's distances and energies, per Cr, are from rougher runs with fewer k-points, on the structure to which parallel spins first relaxed. With the two compared states relaxed and with the full k-points, this state lies 49 meV per Cr below parallel spins. The order that is lowest in the list was relaxed too, and ended clearly higher. The list leaves out further states, from +20 up. In the list, the states at 0, +2.9 and +5.6 are metals.", "This order ends lower than in the list, after a relaxation that shifts atoms by up to 0.30 Å.", "Parallel spins gain 82 meV per Cr on leaving the crystal's symmetry, under which the electrons share a degenerate level's orbitals equally. That comes from filling some of those orbitals rather than others, together with the distortion, and mostly from the filling if the atoms hardly move. The comparison of the orders allows for it.", "Without a U, the gap in r²SCAN of a compound with moments on an open d shell can be several times too narrow."]}}